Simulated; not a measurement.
{"series": "Guests in place of Mo at 0.0 and 4.4 Å in Mo(110)", "what_changes": "the guest", "about": "These values are gathered from the members' own records, and the series may have further members that aren't given here. A pair of members is compared in the methods that have both. The methods disagree on it if two put it in opposite orders, each by more than any stated margin, and it's otherwise too close to tell if one is within that margin. Signs are counted likewise. A percentage is null where the mean size is within the margin. Agreement between methods doesn't show that they're right.", "quantities": [{"quantity": "the formation energy at the inner site, in eV", "methods_and_checks": ["Plane-wave PAW DFT in VASP 6.6.1, with its usual datasets at 450 eV. rev-vdW-DF2 made the structures, from the proposals of the learned potential PET-MAD. RPBE, BEEF-vdW and r²SCAN+rVV10 are single points on those, with all lengths scaled to each one's own lattice. The face is an ideal one, in a small cell with no other defect, and energies are electronic unless they say otherwise. The outer site is that element's outermost, and the inner one the deepest that was calculated on the same sublattice, each with its depth under the face's outermost atoms. B, C, N, O, P, S, the halogens, Ga, As, In and Sb are counted from their hydrides less H2, H from H2, Mn from its free atom, and the rest from their solids. Our check against measurements, mostly quoted ones, had only lone atoms in pure metals, with no halogen and only two on a lattice site. It added the interstitials' zero-point energies. For the deepest H's energy against the enthalpy of solution in the bulk, in 14 cases (H), rev-vdW-DF2 was off by a mean 0.11 eV (24% of their mean size), and by 21% in the changes between them, which met our mark. The first figure is 42% in RPBE, 52% in BEEF-vdW and 23% in r²SCAN+rVV10. For the face's state against the deepest, beside the enthalpy of segregation, in 15 cases (C, S, Si and H), rev-vdW-DF2 was off by a mean 0.29 eV (23% of their mean size), and by 56% in the changes between them, which missed our mark. The first figure is 25% in RPBE, 25% in BEEF-vdW and 30% in r²SCAN+rVV10. Those on a lattice site were off by 0.70 eV (50%) and 0.75 eV (79%), against measurements that we had marked beforehand as weak."], "members": [{"member": "H", "note": "At 0.0 Å the guest lies 1.7 Å off the site, at the side of the vacancy, whose own cost these energies include. At 4.4 Å the guest lies 1.3 Å off the site, at the side of the vacancy, whose own cost these energies include. The state at 0.0 Å isn't the lowest that was found. A structure with the guest over 2.4 Å from the site lies 0.15 eV lower, in rev-vdW-DF2 on the structures' mesh, and such structures weren't sought for themselves. The state at 2.1 Å isn't the lowest that was found. A structure with the guest over 2.4 Å from the site lies 0.39 eV lower, in rev-vdW-DF2 on the structures' mesh, and such structures weren't sought for themselves.", "rev-vdW-DF2": 2.51, "RPBE": 2.53, "BEEF-vdW": 2.73, "r²SCAN+rVV10": 2.71}, {"member": "B"}, {"member": "C", "note": "At 0.0 Å the guest lies 1.1 Å off the site, beside or over the vacancy, rather than in it. At 4.4 Å the guest lies 1.2 Å off the site, beside or over the vacancy, rather than in it. The state at 2.1 Å has one of the film's atoms 1.5 Å off its site, so its energy includes that rearrangement.", "rev-vdW-DF2": 3.62, "RPBE": 3.96, "BEEF-vdW": 3.84, "r²SCAN+rVV10": 4.13}, {"member": "N", "note": "At 0.0 Å the guest lies 1.4 Å off the site, beside or over the vacancy, rather than in it. At 4.4 Å the guest lies 1.3 Å off the site, beside or over the vacancy, rather than in it. The state at 0.0 Å isn't the lowest that was found. A structure with the guest over 2.4 Å from the site lies 0.30 eV lower, in rev-vdW-DF2 on the structures' mesh, and such structures weren't sought for themselves.", "rev-vdW-DF2": 2.19, "RPBE": 2.67, "BEEF-vdW": 2.55, "r²SCAN+rVV10": 2.6}, {"member": "F", "note": "At 0.0 Å the guest lies 2.0 Å off the site, beside or over the vacancy, rather than in it. At 4.4 Å the guest lies 1.1 Å off the site, beside or over the vacancy, rather than in it. The state at 0.0 Å isn't the lowest that was found. A structure with the guest over 2.4 Å from the site lies 0.21 eV lower, in rev-vdW-DF2 on the structures' mesh, and such structures weren't sought for themselves. The state at 2.1 Å isn't the lowest that was found. A structure with the guest over 2.4 Å from the site lies 2.15 eV lower, in rev-vdW-DF2 on the structures' mesh, and such structures weren't sought for themselves.", "rev-vdW-DF2": 3.67, "RPBE": 4.04, "BEEF-vdW": 3.83, "r²SCAN+rVV10": 3.76}, {"member": "Mg"}, {"member": "Al"}, {"member": "Si"}, {"member": "P", "BEEF-vdW": -0.05, "r²SCAN+rVV10": -0.01}, {"member": "S", "note": "At 0.0 Å the guest lies 1.1 Å off the site, beside or over the vacancy, rather than in it."}, {"member": "Cl", "note": "At 0.0 Å the guest lies 2.0 Å off the site, beside or over the vacancy, rather than in it.", "rev-vdW-DF2": 3.48, "RPBE": 4.24, "BEEF-vdW": 3.92, "r²SCAN+rVV10": 3.99}, {"member": "Sc", "RPBE": -0.08, "BEEF-vdW": -0.2}, {"member": "Ti"}, {"member": "Mn", "rev-vdW-DF2": -3.39, "RPBE": -2.8, "BEEF-vdW": -2.87, "r²SCAN+rVV10": -3.06}, {"member": "Ni"}, {"member": "Cu", "rev-vdW-DF2": 1.08, "RPBE": 1.06, "BEEF-vdW": 1.08, "r²SCAN+rVV10": 1.17}, {"member": "Zn"}, {"member": "Ga", "rev-vdW-DF2": -1.57, "RPBE": -1.21, "BEEF-vdW": -1.43, "r²SCAN+rVV10": -1.72}, {"member": "Ge", "note": "The state at 2.1 Å may be a magnet, as its test with spin gave no usable energy.", "rev-vdW-DF2": 0.06, "BEEF-vdW": 0.09, "r²SCAN+rVV10": 0.0}, {"member": "As", "RPBE": 0.1}, {"member": "Br", "note": "At 0.0 Å the guest lies 2.0 Å off the site, beside or over the vacancy, rather than in it.", "rev-vdW-DF2": 3.32, "RPBE": 4.09, "BEEF-vdW": 3.75, "r²SCAN+rVV10": 3.87}, {"member": "Zr", "RPBE": -0.2}, {"member": "Nb"}, {"member": "Ru"}, {"member": "Rh"}, {"member": "Pd"}, {"member": "Ag", "rev-vdW-DF2": 1.85, "RPBE": 1.94, "BEEF-vdW": 2.0, "r²SCAN+rVV10": 2.0}, {"member": "In", "rev-vdW-DF2": -1.1, "BEEF-vdW": -0.95, "r²SCAN+rVV10": -1.19}, {"member": "Sn"}, {"member": "Sb"}, {"member": "Hf", "rev-vdW-DF2": -0.5}, {"member": "Ta", "note": "The state at 0.0 Å may be a magnet, as its test with spin gave no usable energy."}, {"member": "W", "rev-vdW-DF2": 0.0, "RPBE": 0.0, "BEEF-vdW": 0.0, "r²SCAN+rVV10": 0.01}, {"member": "Ir"}, {"member": "Pt"}]}, {"quantity": "the energy at the outer site over that at the inner, in eV", "methods_and_checks": ["Plane-wave PAW DFT in VASP 6.6.1, with its usual datasets at 450 eV. rev-vdW-DF2 made the structures, from the proposals of the learned potential PET-MAD. RPBE, BEEF-vdW and r²SCAN+rVV10 are single points on those, with all lengths scaled to each one's own lattice. The face is an ideal one, in a small cell with no other defect, and energies are electronic unless they say otherwise. The outer site is that element's outermost, and the inner one the deepest that was calculated on the same sublattice, each with its depth under the face's outermost atoms. B, C, N, O, P, S, the halogens, Ga, As, In and Sb are counted from their hydrides less H2, H from H2, Mn from its free atom, and the rest from their solids. Our check against measurements, mostly quoted ones, had only lone atoms in pure metals, with no halogen and only two on a lattice site. It added the interstitials' zero-point energies. For the deepest H's energy against the enthalpy of solution in the bulk, in 14 cases (H), rev-vdW-DF2 was off by a mean 0.11 eV (24% of their mean size), and by 21% in the changes between them, which met our mark. The first figure is 42% in RPBE, 52% in BEEF-vdW and 23% in r²SCAN+rVV10. For the face's state against the deepest, beside the enthalpy of segregation, in 15 cases (C, S, Si and H), rev-vdW-DF2 was off by a mean 0.29 eV (23% of their mean size), and by 56% in the changes between them, which missed our mark. The first figure is 25% in RPBE, 25% in BEEF-vdW and 30% in r²SCAN+rVV10. Those on a lattice site were off by 0.70 eV (50%) and 0.75 eV (79%), against measurements that we had marked beforehand as weak."], "members": [{"member": "H", "note": "At 0.0 Å the guest lies 1.7 Å off the site, at the side of the vacancy, whose own cost these energies include. At 4.4 Å the guest lies 1.3 Å off the site, at the side of the vacancy, whose own cost these energies include. The state at 0.0 Å isn't the lowest that was found. A structure with the guest over 2.4 Å from the site lies 0.15 eV lower, in rev-vdW-DF2 on the structures' mesh, and such structures weren't sought for themselves. The state at 2.1 Å isn't the lowest that was found. A structure with the guest over 2.4 Å from the site lies 0.39 eV lower, in rev-vdW-DF2 on the structures' mesh, and such structures weren't sought for themselves.", "rev-vdW-DF2": -1.67, "RPBE": -1.62, "BEEF-vdW": -1.8, "r²SCAN+rVV10": -1.8}, {"member": "B", "rev-vdW-DF2": -1.26, "RPBE": -1.28, "r²SCAN+rVV10": -1.47}, {"member": "C", "note": "At 0.0 Å the guest lies 1.1 Å off the site, beside or over the vacancy, rather than in it. At 4.4 Å the guest lies 1.2 Å off the site, beside or over the vacancy, rather than in it. The state at 2.1 Å has one of the film's atoms 1.5 Å off its site, so its energy includes that rearrangement.", "rev-vdW-DF2": -1.43, "RPBE": -1.41, "BEEF-vdW": -1.54, "r²SCAN+rVV10": -1.64}, {"member": "N", "note": "At 0.0 Å the guest lies 1.4 Å off the site, beside or over the vacancy, rather than in it. At 4.4 Å the guest lies 1.3 Å off the site, beside or over the vacancy, rather than in it. The state at 0.0 Å isn't the lowest that was found. A structure with the guest over 2.4 Å from the site lies 0.30 eV lower, in rev-vdW-DF2 on the structures' mesh, and such structures weren't sought for themselves.", "rev-vdW-DF2": -1.8, "RPBE": -1.89, "BEEF-vdW": -2.0, "r²SCAN+rVV10": -2.02}, {"member": "F", "note": "At 0.0 Å the guest lies 2.0 Å off the site, beside or over the vacancy, rather than in it. At 4.4 Å the guest lies 1.1 Å off the site, beside or over the vacancy, rather than in it. The state at 0.0 Å isn't the lowest that was found. A structure with the guest over 2.4 Å from the site lies 0.21 eV lower, in rev-vdW-DF2 on the structures' mesh, and such structures weren't sought for themselves. The state at 2.1 Å isn't the lowest that was found. A structure with the guest over 2.4 Å from the site lies 2.15 eV lower, in rev-vdW-DF2 on the structures' mesh, and such structures weren't sought for themselves.", "rev-vdW-DF2": -3.86, "RPBE": -4.0, "BEEF-vdW": -4.03, "r²SCAN+rVV10": -3.98}, {"member": "Mg", "rev-vdW-DF2": -1.26, "RPBE": -1.11, "BEEF-vdW": -1.18, "r²SCAN+rVV10": -1.25}, {"member": "Al", "RPBE": -0.67}, {"member": "Si", "rev-vdW-DF2": -1.08, "r²SCAN+rVV10": -1.19}, {"member": "P", "rev-vdW-DF2": -1.79, "RPBE": -1.82, "BEEF-vdW": -1.84, "r²SCAN+rVV10": -2.05}, {"member": "S", "note": "At 0.0 Å the guest lies 1.1 Å off the site, beside or over the vacancy, rather than in it.", "rev-vdW-DF2": -2.68, "RPBE": -2.85, "BEEF-vdW": -2.86, "r²SCAN+rVV10": -3.09}, {"member": "Cl", "note": "At 0.0 Å the guest lies 2.0 Å off the site, beside or over the vacancy, rather than in it.", "rev-vdW-DF2": -4.48, "RPBE": -4.8, "BEEF-vdW": -4.79, "r²SCAN+rVV10": -5.06}, {"member": "Sc", "rev-vdW-DF2": -0.97, "r²SCAN+rVV10": -1.06}, {"member": "Ti", "rev-vdW-DF2": -0.09, "RPBE": -0.06, "BEEF-vdW": -0.08, "r²SCAN+rVV10": -0.1}, {"member": "Mn", "RPBE": -0.5}, {"member": "Ni", "r²SCAN+rVV10": -0.9}, {"member": "Cu", "rev-vdW-DF2": -0.95, "BEEF-vdW": -1.0}, {"member": "Zn", "rev-vdW-DF2": -1.07, "RPBE": -1.03, "BEEF-vdW": -1.1, "r²SCAN+rVV10": -1.03}, {"member": "Ga", "rev-vdW-DF2": -1.24, "RPBE": -1.19, "BEEF-vdW": -1.23, "r²SCAN+rVV10": -1.23}, {"member": "Ge", "note": "The state at 2.1 Å may be a magnet, as its test with spin gave no usable energy.", "rev-vdW-DF2": -1.59, "RPBE": -1.55, "BEEF-vdW": -1.58}, {"member": "As", "rev-vdW-DF2": -2.12, "RPBE": -2.12, "BEEF-vdW": -2.13, "r²SCAN+rVV10": -2.33}, {"member": "Br", "note": "At 0.0 Å the guest lies 2.0 Å off the site, beside or over the vacancy, rather than in it.", "rev-vdW-DF2": -4.64, "RPBE": -4.92, "BEEF-vdW": -4.92, "r²SCAN+rVV10": -5.25}, {"member": "Zr", "rev-vdW-DF2": -0.9, "BEEF-vdW": -0.83, "r²SCAN+rVV10": -0.99}, {"member": "Nb", "RPBE": -0.12, "r²SCAN+rVV10": -0.17}, {"member": "Ru", "rev-vdW-DF2": -0.6, "BEEF-vdW": -0.64}, {"member": "Rh", "rev-vdW-DF2": -0.96, "RPBE": -0.99, "BEEF-vdW": -1.03, "r²SCAN+rVV10": -1.0}, {"member": "Pd", "rev-vdW-DF2": -1.29, "RPBE": -1.32, "BEEF-vdW": -1.38, "r²SCAN+rVV10": -1.31}, {"member": "Ag", "rev-vdW-DF2": -1.67, "RPBE": -1.72, "BEEF-vdW": -1.79, "r²SCAN+rVV10": -1.66}, {"member": "In", "rev-vdW-DF2": -2.19, "RPBE": -2.13, "BEEF-vdW": -2.15, "r²SCAN+rVV10": -2.16}, {"member": "Sn", "rev-vdW-DF2": -2.34, "RPBE": -2.25, "BEEF-vdW": -2.27, "r²SCAN+rVV10": -2.36}, {"member": "Sb", "rev-vdW-DF2": -2.68, "RPBE": -2.6, "BEEF-vdW": -2.58, "r²SCAN+rVV10": -2.78}, {"member": "Hf"}, {"member": "Ta", "note": "The state at 0.0 Å may be a magnet, as its test with spin gave no usable energy.", "rev-vdW-DF2": 0.0, "RPBE": 0.03, "BEEF-vdW": 0.06, "r²SCAN+rVV10": 0.0}, {"member": "W", "rev-vdW-DF2": 0.17, "RPBE": 0.17, "BEEF-vdW": 0.19, "r²SCAN+rVV10": 0.19}, {"member": "Ir", "RPBE": -0.89, "BEEF-vdW": -0.89, "r²SCAN+rVV10": -0.89}, {"member": "Pt", "rev-vdW-DF2": -1.27, "RPBE": -1.31, "BEEF-vdW": -1.34, "r²SCAN+rVV10": -1.32}]}]}